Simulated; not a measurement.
{"material": "amorphous Ti₇₁Al₂₉ oxide", "nominal_atomic_percent": {"Al": 10.16, "O": 64.97, "Ti": 24.87}, "how_its_cells_were_made": "The learned potential PET-MAD-S 1.6 cooled 6 melts of about 99 atoms (starting temperature 3100 to 3400 K) at 68 to 75 K/ps, with its pressure corrected to DFT's, to 45% of their starting temperature, and then to 300 K in a few ps. VASP, in r²SCAN+rVV10 without spin, then relaxed each glass's atoms and volume at 0 K. Springs kept the hot anions from pairing. So fast a quench leaves more disorder than a real glass has, and the composition may really crystallise or unmix.", "cells": 6, "density": {"method": "The volume that VASP's r²SCAN+rVV10 gave after the learned potential's quench.", "known_error": "It was 4% from the measured density (root mean square) in 45 oxide glasses and dense films.", "g_per_cm3": 3.71}, "thermal_conductivity": {"method": "Calculated by the harmonic theory of Allen and Feldman, in r²SCAN+rVV10 without spin, by our plane-wave PAW DFT code. That relaxed each cell's atoms again at its volume, to 0.003 eV/Å, and found its force constants by perturbation theory, at 500 eV and Γ. They were interpolated to 4×4×4 wavevectors, with the long-ranged forces of the Born charges. A mode's diffusivity sums its couplings to the others by the heat flux, and we gave that sum's delta function a Gaussian's standard deviation of 1.3 to 1.4 meV, which is four spacings of the lower half of the modes. The modes have Bose–Einstein statistics, and the structure is frozen at every temperature. Anharmonicity, the long free paths of sound waves, any electrons' heat and a film's interfaces are left out.", "known_error": "It usually reads low, and it failed its check on films. For about 55 bulk oxide glasses at room temperature, it gave a median 0.8 of the measured value, and 0.65 to 1.1 for eight in ten. About a quarter of those were measured as diffusivities, which we multiplied by our own heat capacities. For 19 oxide and nitride films the median was 0.8 too, but that range was 0.5 to 1.6, and it predicted the changes between one laboratory's films no better than assuming none. In–Zn and In–Ga–Zn oxides read 0.45 to 0.75, and no oxide of Hf or Zr could be checked. Other temperatures are nearly unchecked, and the cold values can be much lower still, as Si₃N₄'s was at 100 K.", "numerical_tests": "In tests on three to fourteen oxide cells each, other k-points, a higher cutoff or HSE06 moved the value at 300 K by under 2%. Twice the atoms moved Al₂O₃'s by 2%, and SiO₂'s by −1 ± 8%. VASP's force constants, with our own sum, agreed within 3% in two cells.", "cautions": ["Some of these results are doubtful; see the notes after them."], "at_300_k_w_per_m_k": 1.25, "its_standard_error_over_the_cells": 0.02, "by_cell_at_300_k_w_per_m_k": {"1": 1.29, "2": 1.21, "3": 1.17, "4": 1.24, "5": 1.28, "6": 1.33}, "thermal_diffusivity_at_300_k_mm2_per_s": 0.482, "by_temperature_w_per_m_k": {"100 K": 0.53, "150 K": 0.8, "200 K": 1.0, "250 K": 1.15, "300 K": 1.25, "400 K": 1.39, "500 K": 1.47, "600 K": 1.51}, "notes_on_the_results": {"cautions": ["In cell 3, some interpolated modes away from Γ are imaginary, and are left out.", "In cell 3, halving or doubling the Gaussian changes the value at 100 K by 16%."]}}, "minimum_thermal_conductivity": {"method": "Cahill and Pohl's formula, for comparison, with the speeds of sound from Voigt's averages of VASP's r²SCAN+rVV10 elastic constants. For those a learned potential proposed how the ions follow a strain.", "known_error": "For about 75 oxides and nitrides, the value at 300 K was a median 1.0 times the measured one, and 0.7 to 1.6 for eight in ten. Such cells' Young's moduli average about a fifth under the measured ones, so the speeds are probably a tenth low.", "longitudinal_and_transverse_speeds_km_per_s": [6.76, 3.59], "at_300_k_w_per_m_k": 1.3, "at_high_temperature_w_per_m_k": 1.5}, "thermodynamics": {"method": "Our harmonic sums over the same r²SCAN+rVV10 modes of our DFT code, at constant volume.", "known_error": "They weren't checked against measurements. They leave out anharmonicity, expansion, the glass transition and the configurational entropy.", "heat_capacity_j_per_g_k": {"100 K": 0.233, "150 K": 0.391, "200 K": 0.522, "250 K": 0.623, "300 K": 0.7, "400 K": 0.801, "500 K": 0.861, "600 K": 0.897}, "vibrational_entropy_at_300_k_j_per_k_and_mole_of_atoms": 15.9, "zero_point_energy_mev_per_atom": 79.2}, "vibrations": {"method": "Our sums over the same harmonic r²SCAN+rVV10 modes and Allen–Feldman diffusivities of our DFT code, with the cells pooled. A participation ratio is 1 where all atoms share a mode's energy equally.", "known_error": "They weren't checked against measurements. In four cells of various glasses, VASP's wavenumbers agreed within about 5 cm⁻¹ (root mean square). So small a cell describes the lowest band poorly, and overstates a localised mode's participation ratio.", "columns": ["per cent of the modes", "their mean diffusivity in mm²/s", "per cent of the conductivity at 300 K", "their mean participation ratio at Γ", "per cent of the infrared intensity at Γ, by the Born charges of every cell"], "by_wavenumber_per_cm": {"0 to 100": [3.9, 1.022, 11.5, 0.36, 0.6], "100 to 200": [13.9, 0.594, 23.2, 0.43, 3.9], "200 to 300": [17.0, 0.516, 22.9, 0.47, 10.9], "300 to 400": [15.5, 0.448, 16.3, 0.48, 18.6], "400 to 500": [14.3, 0.379, 11.1, 0.44, 20.3], "500 to 600": [12.4, 0.345, 7.3, 0.41, 17.7], "600 to 700": [9.1, 0.288, 3.7, 0.35, 14.8], "700 to 800": [6.4, 0.312, 2.2, 0.29, 6.7], "800 to 900": [5.3, 0.285, 1.3, 0.21, 4.1], "900 to 1000": [2.1, 0.241, 0.4, 0.1, 2.4], "1000 to 1100": [0.1, 0.025, 0.0, 0.02, 0.1]}}, "dielectric_response": {"method": "Perturbation theory in r²SCAN+rVV10 by our DFT code, on a shifted 2×2×2 mesh, with the ions' part from the harmonic modes at Γ. One soft mode can dominate that part in a cell, so these are medians over every cell.", "known_error": "These weren't themselves checked against measurements. In 356 oxide cells both constants were a median 2% above those of a method in VASP, whose static constant erred by about 25% against measured oxides. That one was 1.6 to 1.8 times too high for five of nine films with much La or Zr, and only 0.4 to 0.6 of the four highest measured constants, those of Nb₂O₅, SrTa₂O₆, LaLuO₃ and a bismuth borate.", "electronic_dielectric_constant": 4.75, "static_dielectric_constant": 22.1, "mean_born_charges_e": {"Al": 3.29, "O": -2.4, "Ti": 4.93}}, "run_times": ["r²SCAN+rVV10 relaxation, perturbation theory with a field and Allen–Feldman sums in our DFT code, 6 runs (97 to 100 atoms): 379 to 475 s each on 16 vCPUs (AMD EPYC)."]}